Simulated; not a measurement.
{"formula": "TaNi14Zn", "space_group": "P4/mmm", "property": "magnetocrystalline anisotropy and orbital moments", "method": {"name": "r²SCAN with spin–orbit coupling, in the projected form, by second variation, summed by tetrahedra, without the spins' canting", "program": "dft", "known_error": "On 20 ferromagnetic metals in our tests, given their measured structures and orders, it had the measured easy direction for 16 and the anisotropy constant within a factor of two for 10, but another order can reverse its sign. r²SCAN has no unique form for spins that can tilt. On 60 random magnets with small cells, in the DFT code but with smearing, older PAW data and coarser k-meshes, the spin–orbit part in its multicollinear form, which we trust less, differed from the projected form's by a median of 21%, and had the other sign for 6."}, "notes": ["The anisotropy field is 2K/M, the magnetic hardness is √(K/μ₀M²), and the bound on the energy product is for a coercivity as large as that field.", "With so heavy an element, second variation can be a third off a self-consistent result.", "The anisotropy is for 0 K, and includes the dipolar energy. We haven't tested the orbital moments against measurements.", "An element's sites are numbered as they come in the structure.", "The remaining notes are on the crystal's structure and ground state.", "r²SCAN can give a metal moments that are too large, or that the real one lacks, and can choose the wrong order."], "values": {"anisotropy_constant_MJ_per_m3": 0.24, "anisotropy_energy_meV_per_magnetic_atom": 0.023, "easy_axis": "c", "direction_is_clear_of_the_k_point_error": true, "anisotropy_field_T": 1.3, "magnetic_hardness_parameter": 1.18, "bound_on_the_energy_product_kJ_per_m3": 44, "spin_magnetisation_T": 0.47, "orbital_moments_μB": {"spins along c": {"Ni1": 0.084, "Ni2": 0.076, "Ni3": 0.046, "Ni4": 0.009, "Ni5": 0.038}, "spins along a": {"Ni1": 0.082, "Ni2": 0.082, "Ni3": 0.05, "Ni4": 0.015, "Ni5": 0.033}}}, "structure": {"cell": {"a": 5.004, "c": 7.057}, "sites": [["Ta", "1a", 0, 0, 0], ["Ni", "1b", 0, 0, 0.5], ["Ni", "1d", 0.5, 0.5, 0.5], ["Ni", "2e", 0, 0.5, 0.5], ["Ni", "2f", 0, 0.5, 0], ["Ni", "8r", 0.2513, 0.2513, 0.2581], ["Zn", "1c", 0.5, 0.5, 0]], "relaxed_in": "r²SCAN", "starting_structure": "a calculated one from the Alexandria database"}, "ground_state": {"method": "r²SCAN", "program": "dft", "energy_above_hull_meV_per_atom": 54, "magnetic_order": "ferromagnetic"}, "notes_on_the_results": {"notes": ["Spin–orbit coupling is added to the collinear state by second variation. In r²SCAN the spin moments within atomic spheres are Ta −0.11, Ni1 1.03, Ni2 0.81, Ni3 0.77, Ni4 0.22, Ni5 0.53 μB.", "The easy axis is c. Spins at right angles to it, along a, cost 0.0225 meV per magnetic atom more, so K = 0.245 MJ/m³, to within about 0.087 from the k-points and how they are summed.", "In meV per magnetic atom, the energy along a less that along c is made of +0.0088 from spin–orbit coupling in second variation with smearing, +0.0161 from removing the smearing and −0.0023 from the dipolar fields between the atoms (without a sample's shape). Half the change in each element's spin–orbit energy is Ta −0.0124, Ni +0.0226, Zn −0.0003. That splits what two elements cause together equally between them, and would add up to the first part if second order were exact. The shares leave out what removing the smearing adds, so they are at best a rough guide to which element causes the anisotropy.", "Orbital moments are means over a site's atoms, projected on orthogonalised (Löwdin) atomic orbitals, in second variation, and positive where parallel to the atom's spin.", "The dipolar part is summed over the spin density of the run without spin–orbit coupling. It leaves out each atom's field on itself, taking an atom to be all the points that lie nearest to it.", "In its projected form, r²SCAN sees the spin density only along the direction that is being tested, so a tilt of the spins away from that direction has no exchange field. Symmetry lets the spins cant when they lie along some of these directions. The projected form leaves out the energy of that canting, which can exceed the whole anisotropy, and reverse its sign.", "The finest k-mesh has 5,832 points. The directions' energies are summed on it by tetrahedra, which have no smearing but converge more slowly with the k-mesh. The density, the spin and orbital moments and the elements' shares have a Gaussian smearing of 0.1 eV. The PAW data and the cutoff, of 528 eV, are the defaults of the DFT code."]}, "run_times": {"this_property": ["r²SCAN single point (16 atoms, 216 k-points, spin-polarised): 74 s on 4 vCPUs (Intel Xeon).", "NumPy and SciPy, dipolar sum over the spin density: 16 s on 4 vCPUs (Intel Xeon).", "r²SCAN single point with force-theorem magnetic anisotropy, continued from the converged state, 2 runs (16 atoms, 216 k-points, spin-polarised): 13 min (1,728-point k-mesh for the non-self-consistent bands) and 29 min (5,832-point k-mesh for the non-self-consistent bands) on 4 vCPUs (Intel Xeon).", "Together these used 2.9 vCPU-hours."]}}